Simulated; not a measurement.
{"formula": "Zr3VFe8", "space_group": "R3m", "property": "magnetic ground state among collinear orders", "method": {"name": "r²SCAN", "program": "dft", "known_error": "On metals of V to Ni other than oxides and halides in our tests, it told rightly whether a magnet has a net moment or is an antiferromagnet in 82 of 96, made strong magnets' net moments 14% too large on average, and gave moments to 13 of 22 that have no magnetic order. Its competing phases and elements may have used any of our builds. Put on one zero, their energies agreed within 0.13 meV per atom in nine of ten, but about one magnetic run in fifty ended in another state."}, "notes": ["The moments are spins alone, and a site's is that within a sphere whose radius is about 0.4 of its atom's shortest bond.", "A label such as Zr1 counts that element's sites, in the structure's order.", "Moments that are too large can reverse the polarisation's sign, as they do in iron.", "r²SCAN puts the magnetic metals Cr, Fe and Co too low in energy beside many of their compounds, so one that has been made can seem unstable, most of all where that element is among its competing phases.", "In our tests r²SCAN made most magnetic metals' net moments too large, a few by over half. A weak moment can be several times too large, and even a large one may not be real."], "caution": "Some of these results are doubtful; see the notes after them.", "structure": {"cell": {"a": 4.963, "c": 24.284}, "sites": [["Zr", "3a", 0, 0, 0], ["Zr", "3a", 0, 0, 0.1268], ["Zr", "3a", 0, 0, 0.505], ["V", "3a", 0, 0, 0.6282], ["Fe", "3a", 0, 0, 0.3146], ["Fe", "3a", 0, 0, 0.8152], ["Fe", "9b", 0.1666, 0.8334, 0.3973], ["Fe", "9b", 0.1673, 0.8327, 0.8994]], "relaxed_in": "r²SCAN", "starting_structure": "a calculated one, made by putting other elements into a structure from the Materials Project or the Crystallography Open Database and relaxing it with the learned potential PET-OMat"}, "values": {"magnetic_order": "ferrimagnetic", "kind_of_order_is_decided_in_this_method": true, "net_moment_μB_per_formula_unit": 13.17, "magnetisation_T": 0.89, "site_moments_μB": {"Zr1": -0.56, "Zr2": -0.66, "Zr3": -0.62, "V": -2.42, "Fe1": 2.47, "Fe2": 2.51, "Fe3": 2.5, "Fe4": 2.51}, "spin_polarisation_at_fermi_level_percent": -25, "list_of_orders": [{"order": "the ground state's order (spins opposed in none of the Fe1–Fe4 pairs at 2.45 Å, none of the Fe1–Fe3 pairs at 2.47 Å, none of the Fe2–Fe4 pairs at 2.49 Å, none of the Fe2–Fe3 pairs at 2.50 Å and all of the Fe3–V pairs at 2.88 Å)", "energy_meV_per_magnetic_atom": -50}, {"order": "parallel spins on Fe1, Fe2, Fe3 and Fe4 with Zr1, Zr2 and Zr3 opposed (0.3 μB on V)", "energy_meV_per_magnetic_atom": -5.6}, {"order": "parallel spins on V, Fe1, Fe2, Fe3 and Fe4 with Zr1, Zr2 and Zr3 opposed (1.2 μB on V)", "energy_meV_per_magnetic_atom": 0}, {"order": "spins opposed in all of the Fe1–Fe4 pairs at 2.45 Å, none of the Fe1–Fe3 pairs at 2.47 Å, none of the Fe2–Fe4 pairs at 2.49 Å, none of the Fe2–Fe3 pairs at 2.50 Å and none of the Fe3–V pairs at 2.88 Å", "energy_meV_per_magnetic_atom": 7.5}]}, "ground_state": {"method": "r²SCAN", "program": "dft", "energy_above_hull_meV_per_atom": 45}, "notes_on_the_results": {"notes": ["By their coarse meshes of k-points, the list's energies can be several meV off.", "The polarisation is averaged over about 0.1 eV, and is negative since it favours the minority spin.", "Spins are parallel out to 2.50 Å, and opposed in all of the Fe3–V pairs at 2.87 Å and in all of the Fe4–V pairs at 2.90 Å.", "This is the lowest state found from 63 collinear starts. The list's distances and energies, per V or Fe atom, are from rougher runs with fewer k-points, on the structure relaxed from parallel spins. With the two compared states relaxed and with the full k-points, this state lies 50 meV per V or Fe atom below the state that is the list's zero. The list leaves out further states, from +6.2 up."]}}